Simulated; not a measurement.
{"formula": "LaYAsS", "space_group": "R3m", "property": "barrier to an atom's migration", "of": {"atom": "S", "mechanism": "vacancy", "path": "the easiest"}, "method": {"name": "r²SCAN+rVV10 in a supercell, on paths from nudged elastic bands in the learned potential PET-MAD", "program": "The DFT code, with UPET 0.3.1 and ASE 3.30 for the paths", "known_error": ""}, "notes": ["The barrier is the least energy, above the lowest form of one isolated vacancy, at which the hops that were found join into an endless path. The energy to make the vacancy, its binding to other defects, and zero-point motion are left out.", "The supercell has 64 atoms and repeats every 11.7 Å, with the crystal's lattice held. The vacancy is neutral, since the crystal is a metal.", "The potential's own figures and the size corrections come from structures that the learned potential PET-MAD relaxed and DFT didn't. The potential was trained on r²SCAN.", "Each energy has its own size correction, for the strain between the defect and its periodic copies, which the potential finds in a cell of 256 atoms.", "The search follows a limited number of forms and hops, and can miss a lower path.", "Fixed settings of the search for hops, unless a run says otherwise: BFGS relaxes the defect's forms to 0.015 eV/Å or for 150 steps, whichever comes first. Each hop is first relaxed halfway along, in up to 5 of the roomiest ways past the atoms in between. Only hops that may bear on a barrier, and a few more, get a band, by one of those ways. Another way gets one only if its middle lies below that band's top, so a lower way can be missed. A band starts with 5 to 9 images between its ends, and has springs of 1 eV/Å² and the improved tangent. FIRE moves it to 0.3 eV/Å or for 25 steps, and then, with its top image climbing and looser limits for the others, to 0.04 eV/Å or for 80 steps. A band that passes a resting place is split there. A top image that hasn't settled is then moved on its own, by BFGS. A hop is given up if its ends relax to other places, if over 0.12 eV/Å is left on its top image, or if an atom jumps over 2.2 Å between images. In a larger cell BFGS relaxes each form and saddle to 0.01 eV/Å or for 110 steps, with a saddle kept from moving along its unstable mode, or along its band if none is found. It counts as lost there if its fastest atom's distance to one of its 4 nearest neighbours changes by over 0.3 Å. Any band still running 120 minutes into the search is stopped, and so is any relaxation at 180 minutes.", "Fixed settings of the denser bands in PET-MAD: up to 12 hops that still have no saddle, and may decide the easiest path or the barrier that was asked for, get such bands from two starts, and keep the lower. Those have 7 to 35 images between their ends, whatever number the run has set, and springs of 5 eV/Å². FIRE moves them whole for up to 250 steps, and only then do their top images climb, by BFGS. They are given up 220 minutes into the search, and in this potential the search's other two limits on time are 180 minutes longer than usual.", "Fixed settings of DFT's correction of a hop: it takes up to 10 quasi-Newton steps, which start from the potential's force constants and move no atom over 0.2 Å. They end once the next is predicted to change the energy by under 0.02 eV, or 0.06 after the last that is allowed, and that change is added. A saddle whose first forces reach 0.15 eV/Å (rms) is also tested by a step off it, if any step is left."], "values": {"barrier_eV": 3.07, "path_crosses_the_crystal": "in the ab plane", "hops_calculated_in_DFT": [{"between": "two S sites", "length_Å": 4.13, "direction": "along a", "saddle_above_the_lowest_form_eV": 3.07}], "neighbours_of_the_moving_atom": {"at_the_limiting_saddle": "1 Y at 2.48 Å and 3 La at 2.60 to 2.95 Å", "nearest_other_atom_there": "S at 3.25 Å", "nearest_Y_there_had_they_not_moved": "2.06 Å", "nearest_Y_when_it_is_on_its_lattice_site": "3 at 2.85 Å"}, "size_correction_in_the_barrier_eV": -0.04, "by_the_learned_potential_alone": {"barrier_eV": 2.75, "energies_along_the_limiting_hop_without_size_correction_eV": [0.0, 0.52, 1.74, 2.59, 2.79, 2.61, 1.77, 0.55, 0.0], "limiting_hop_bows_by_Å": 0.7}}, "structure": {"cell": {"a": 4.133, "c": 20.227}, "sites": [["La", "3a", 0, 0, 0], ["Y", "3a", 0, 0, 0.4992], ["As", "3a", 0, 0, 0.2444], ["S", "3a", 0, 0, 0.7554]], "relaxed_in": "r²SCAN+rVV10", "starting_structure": "a calculated one from the Alexandria database"}, "ground_state": {"method": "r²SCAN+rVV10", "program": "dft", "energy_above_hull_meV_per_atom": 27, "magnetic_order": "none"}, "notes_on_the_results": {"notes": ["On the potential's vacancy and saddle, r²SCAN+rVV10 found forces of 0.12 eV/Å (rms). Relaxing them in r²SCAN+rVV10 moved atoms by up to 0.10 Å. That took 2 steps for the vacancy and 1 step for the saddle.", "No barrier is given for all three directions, since S's sites don't join up in all three directions by hops of up to 6.3 Å, the longest that the search follows.", "In the supercell the potential has 2.79 eV for the saddle that limits its own easiest path, and on the same structures, with no atom moved, a second potential, PET-OMat, has 2.59 eV."]}, "run_times": {"this_property": ["The learned potential PET-MAD, relaxations and nudged elastic bands for a vacancy's hops, then single points of the smaller cell in PET-OMat (63 atoms, at least 1 path, minima and saddles relaxed again with 255 atoms): 60 s on 16 vCPUs (Intel Xeon).", "The learned potential PET-MAD, finite-difference Hessian to precondition DFT's steps, 2 runs (63 atoms): 52 to 55 s each on 4 vCPUs (AMD EPYC).", "r²SCAN+rVV10 single point, 5 runs (63 atoms, 32 k-points): 25 s to 2.4 min each on 16 vCPUs, summing to 5.9 min.", "Together these used 2.0 vCPU-hours."]}}